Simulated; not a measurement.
{"formula": "Cs2Ag2TiS4", "space_group": "P4_2/mcm", "property": "refractive index and optical absorption", "method": {"name": "r²SCAN+rVV10 by independent particles, moved to HSE06's gap, without excitons, local fields, phonons or spin–orbit coupling", "program": "dft", "known_error": "In our tests on 54 crystals with direct gaps over 1.2 eV, it missed the refractive index measured below the gap by 3% on average, while Abbe numbers were about a quarter too high, and absorption near the edge was often only half the measured."}, "notes": ["The onsets share the error of HSE06's gap. In our tests on nine compounds of Cu with an early transition metal, HSE06 was usually too wide, by 0.3 eV on average, and in two such oxides of Ag it was within 0.25.", "The remaining notes are on the crystal's structure and ground state.", "r²SCAN+rVV10 puts Cu's and Ag's filled d levels too high, so such a compound's gap is typically 0.6 to 1.1 eV too narrow, and can close."], "caution": "Some of these results are doubtful; see the notes after them.", "values": {"refractive_index_at_long_wavelengths": 2.22, "electronic_permittivity": 4.95, "refractive_index_at_589_nm": 2.36, "refractive_index_at_589_nm_by_polarisation": {"across c": 2.39, "along c": 2.29}, "birefringence_at_long_wavelengths": 0.08, "birefringence_at_589_nm": 0.097, "abbe_number": null, "onset_of_direct_absorption_at_1_per_μm_eV": 3.01, "onset_above_band_gap_eV": 0.62, "onset_of_direct_absorption_at_10_per_μm_eV": 3.43, "direct_absorption_at_589_nm_per_μm": 0, "efficiency_of_an_ideal_solar_cell_0.5_μm_thick_by_direct_absorption_percent": 3.7}, "structure": {"cell": {"a": 6.005, "c": 13.597}, "sites": [["Cs", "4i", 0.2714, 0.2714, 0], ["Ag", "4e", 0, 0.5, 0.25], ["Ti", "2b", 0, 0, 0.25], ["S", "8o", 0.2158, 0.2158, 0.3513]], "relaxed_in": "r²SCAN+rVV10", "starting_structure": "a measured one from the Crystallography Open Database"}, "measured": ["The measured optical gap is 2.44 eV, at an unstated temperature, from optical measurements, taken here to be of the form with space group P4_2/mcm (Huang and Ibers, Inorganic Chemistry, 2001).", "A measured optical gap includes the effect of vibrations, which usually narrow it, by as much as 1 eV in the widest gaps. The exciton's binding lowers it too, and only some calculations include that. It can lie above a calculated one where the gap is indirect or forbidden, or where it is read from a Tauc plot, which depends on the kind of transition that is assumed."], "ground_state": {"method": "r²SCAN+rVV10", "program": "dft", "energy_above_hull_meV_per_atom": 0, "magnetic_order": "none"}, "notes_on_the_results": {"notes": ["Every transition is moved up by 0.80 eV, which makes the least direct gap 2.88 eV, as in HSE06. The band gap in HSE06 is 2.39 eV, and without phonons nothing is absorbed between the two.", "The transition across r²SCAN+rVV10's least direct gap, at M, is weak: its Kane energy 2|p|²/m is 0.35 eV, as a mean over polarisations (0.00 across c and 1.1 along c). The first transition at that point whose mean Kane energy is 1 eV or more lies 0.69 eV higher.", "Some polarisation reaches 1 per μm at 2.90 eV, and at 3.31 eV all of them do, a spread of 0.41 eV. By axis, it is first reached at 3.31 eV across c and 2.90 eV along c.", "Up to 10 eV, the mean ε₂, smoothed, has 5 peaks, of which the lowest in energy and the most prominent are 4.7 at 4.0 eV, 6.1 at 5.5 eV, 4.6 at 6.0 eV and 4.8 at 8.3 eV.", "The mean index rises by 0.1265 from 656 to 486 nm, for an Abbe number of 10.8, which doesn't count, since with phonons the crystal would absorb some of that light across its indirect gap.", "Sunlight (AM1.5G) offers 7.7 mA/cm² above the band gap of 2.39 eV, of which a film 500 nm thick on a mirror, with no reflection at its front, absorbs 1.9 by direct transitions. With only the radiative loss of a perfect absorber with that gap, a film's efficiency would be 3.7%. With so indirect a gap a real film also absorbs with a phonon's help, as silicon does, and could be far more efficient."]}, "run_times": {"this_property": ["HSE06 single point with band energies (18 atoms, 18 k-points, bands at 4 k-points): 24 s on 16 vCPUs (AMD EPYC).", "r²SCAN+rVV10 single point with independent-particle optics, 2 runs (18 atoms, 32 k-points): 18 s (1 k-point for the optics, 43 empty bands) and 3.6 min (98 empty bands) on 4 vCPUs (AMD EPYC).", "Together these used 22 vCPU-minutes."]}}